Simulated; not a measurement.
{"formula": "LaPtTl", "space_group": "P-62m", "property": "optical response and colour of a metal", "method": {"name": "r²SCAN", "program": "dft", "known_error": "In our tests on 21 metals, its reflectance near 633 nm missed the measured one by 4 percentage points in the median, but by 19 to 28 in copper, TiN and AuAl₂, and in an earlier test by 38 in VN."}, "notes": ["The spectrum is that of independent particles, without local fields or spin–orbit coupling. The free electrons' damping isn't calculated, but taken as 0.1 eV. The transitions between bands are smeared by 0.1 eV, and their lifetimes, which would smooth peaks and dips, are left out.", "A reflectance is a flat surface's at normal incidence, and the colour is that of its mirror reflection in daylight. They and ε are means over polarisations. The film is free-standing and has that mean ε, and the sunlight is AM1.5G. The sphere is far smaller than the wavelength, and a value for a range is a mean over photon energy. The dip is the lowest clear local minimum from 390 to 750 nm, and its place is only rough.", "r²SCAN misplaces the f levels of La, so the transitions from or to them are unreliable.", "The lowest plasmon is taken as the first energy at which ε₁ rises through zero with an ε₂ under 2, or under 5 if that zero is sharp. The strongest peak of energy loss can lie far higher. Over 8 eV ε₁ often grazes zero, so the plasmon can be many eV wide, and another zero could have counted. Its energy hasn't been tested against measurement."], "caution": "The crystal's structure or ground state is in some doubt; see the notes after the results.", "structure": {"cell": {"a": 7.938, "c": 4.049}, "sites": [["La", "3f", 0.4084, 0, 0], ["Pt", "1a", 0, 0, 0], ["Pt", "2d", "1/3", "2/3", 0.5], ["Tl", "3g", 0.7444, 0, 0.5]], "relaxed_in": "r²SCAN", "starting_structure": "a calculated one from the Alexandria database"}, "values": {"unscreened_plasma_energy_of_free_electrons_eV": 3.19, "least_unscreened_plasma_energy_over_polarisations_eV": 2.8, "polarisation_of_plasmon_and_onset": "along c", "lowest_plasmon_eV": 11.23, "interband_onset_eV": null, "reflectance_percent": {"450 nm": 44, "550 nm": 50, "633 nm": 59, "650 nm": 61}, "permittivity_at_633_nm": {"ε1": -6.3, "ε2": 19}, "dip_in_reflectance": {"wavelength_nm": 430, "reflectance_percent": 41}, "interband_ε2": {"0.5 eV": 64, "0.75 eV": 32, "1 eV": 25, "1.25 eV": 27, "1.5 eV": 26, "2 eV": 17, "3 eV": 13, "5 eV": 9.1}, "plasmonic_quality_−ε1/ε2_at_633_nm": 0.34, "colour_CIELAB": {"L*": 77, "a*": 3, "b*": 6, "C*": 7}, "sunlight_absorbed_by_an_opaque_piece_percent": 44, "daylight_through_a_10_nm_film_percent": 28, "width_of_hyperbolic_range_eV": 0.0, "absorption_of_a_small_sphere_in_water_um2_per_um3": {"400 to 700 nm": 17, "700 to 1350 nm": 5.2}, "mean_interband_ε2_from_800_to_2500_nm": 31}, "ground_state": {"method": "r²SCAN", "program": "dft", "energy_above_hull_meV_per_atom": 0, "magnetic_order": "none"}, "notes_on_the_results": {"notes": ["The free electrons' plasma energy is 3.19 eV (2.8 across c and 3.9 along c). The plasmon is given for light polarised along c, where the crystal conducts best. That polarisation's ε₁ first rises through zero at 1.12 eV, but with an ε₂ of 20 that is too damped to count as a plasmon. The lowest zero that is sharp, or has little loss, is the plasmon at 11.23 eV.", "Up to 8 eV, the mean ε₂ of the transitions between bands has a local peak of 15 at 3.3 eV. For light polarised along c, the ε₂ of the transitions between bands is already over 1 at 0.3 eV, the lowest energy that is looked at, so no onset is given. A clear window, in which it stays under 1 just above the plasmon, is looked for only where the plasmon lies under 5 eV.", "At 633 nm, by axis, ε is −9.2 + 20i across c and −0.48 + 16i along c. Depending on the polarisation, it reflects 64% across c and 50% along c, a contrast of 14 points.", "Between 0.5 and 5 eV, a small sphere of it in water absorbs with its most prominent peak at 2.76 eV, where its cross-section for each volume is 23 μm² per μm³ and ε is −0.70 + 11i for the polarisation that absorbs most. By 5 eV that cross-section has risen further, to 59. The sphere's plasmon needs ε₁ near −3.5 and a small ε₂.", "From 1.98 eV to 2.43 eV, ε₁ is negative for one polarisation and positive for another, and that is the widest of several such stretches. But to count as hyperbolic it has to be larger in size than ε₂ in both, and no such range is 0.05 eV wide. Within that stretch it comes nearest at 2.16 eV, where ε is −2.4 + 15i across c and 2.5 + 15i along c.", "The remaining notes are on the crystal's structure and ground state.", "Learned potentials relaxed some other structures of this formula and put them higher, and DFT didn't calculate them, so one may still be lower."]}, "run_times": {"this_property": ["r²SCAN single point with independent-particle optics (9 atoms, 396 k-points, 179 bands, k·p interpolation between the k-points): 2.8 min on 4 vCPUs (Intel Xeon)."]}}